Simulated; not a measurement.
{"series": "[CH3][N]1[Si]2[N]([CH3])[C]12[CH3]*, on the clean faces of conductors", "what_changes": "the face", "about": "These values are gathered from the members' own records, and the series may have further members that aren't given here. A pair of members is compared in the methods that have both. The methods disagree on it if two put it in opposite orders, each by more than any stated margin, and it's otherwise too close to tell if one is within that margin. Signs are counted likewise. A percentage is null where the mean size is within the margin. Agreement between methods doesn't show that they're right.", "quantities": [{"quantity": "the energy of 4 CH4(g) + 2 NH3(g) + SiH4(g) → [CH3][N]1[Si]2[N]([CH3])[C]12[CH3]* + 8.5 H2(g), in eV", "methods_and_checks": ["Plane-wave PAW DFT. rev-vdW-DF2 made the structures and vibrations, from starts that learned potentials proposed, and r²SCAN+rVV10, optB88-vdW and RPBE are single points on those structures. optB88-vdW is close kin to rev-vdW-DF2, so their agreement shows little, and RPBE has no dispersion, so it binds large fragments too weakly. A star marks what is adsorbed. Each fragment is alone in its cell on a clean face, where a film that grows is crowded and rough. Energies are electronic, with no zero-point energy unless they say so. Against 9 binding energies of H, O and small molecules on Ru, Rh and Ir, derived from measurements, the mean absolute error was 0.33 eV (29% of the mean size) in rev-vdW-DF2, 0.49 (43%) in r²SCAN+rVV10, 0.33 (29%) in optB88-vdW and 0.29 (25%) in RPBE. In rev-vdW-DF2, all of them were too strong. RPBE's error is mostly that of NH₃ and two alkanes, which it binds too weakly or not at all. In rev-vdW-DF2, 7 differences between them of over 0.2 eV (0.61 on average) were 25% off, and 100% had the right sign. So rev-vdW-DF2 missed our pass mark (0.2 eV and 25%, with differences under 50% off and 85% right in sign). Trends between faces are barely tested. No measured case had a halogen, a precursor or a large ligand, or was on Mo or a compound."], "members": [{"member": "Co(0001)", "rev-vdW-DF2": 2.26, "r²SCAN+rVV10": 2.92, "optB88-vdW": 2.24, "RPBE": 4.15}, {"member": "Ir(111)", "rev-vdW-DF2": 1.07, "r²SCAN+rVV10": 1.34, "optB88-vdW": 1.08, "RPBE": 3.02}, {"member": "Ni(111)", "rev-vdW-DF2": 1.99, "r²SCAN+rVV10": 2.67, "optB88-vdW": 1.97, "RPBE": 3.93}, {"member": "NiSi(010)", "rev-vdW-DF2": 2.56, "r²SCAN+rVV10": 3.07, "optB88-vdW": 2.54, "RPBE": 4.38}, {"member": "Ru(10-11)", "rev-vdW-DF2": 0.99, "r²SCAN+rVV10": 1.31, "optB88-vdW": 1.14, "RPBE": 3.9}], "agreement": {"margin": 0.05, "all methods but RPBE": {"on_each_member's_sign": {"agree": 5, "disagree": 0}, "on_each_pair's_order": {"agree": 9, "disagree": 1}}, "all methods": {"on_each_member's_sign": {"agree": 5, "disagree": 0}, "on_each_pair's_order": {"agree": 8, "disagree": 1, "too_close_to_tell": 1}}, "r²SCAN+rVV10 against rev-vdW-DF2": {"on_each_member's_sign": {"agree": 5, "disagree": 0}, "on_each_pair's_order": {"agree": 9, "disagree": 0, "too_close_to_tell": 1}, "mean_difference": 0.488, "mean_absolute_difference_as_percent_of_the_mean_size": 27.5, "mean_absolute_difference_in_changes_between_members_as_percent_of_their_mean_size": 26.8}, "optB88-vdW against rev-vdW-DF2": {"on_each_member's_sign": {"agree": 5, "disagree": 0}, "on_each_pair's_order": {"agree": 9, "disagree": 1}, "mean_difference": 0.02, "mean_absolute_difference_as_percent_of_the_mean_size": 2.5, "mean_absolute_difference_in_changes_between_members_as_percent_of_their_mean_size": 8.5}, "RPBE against rev-vdW-DF2": {"on_each_member's_sign": {"agree": 5, "disagree": 0}, "on_each_pair's_order": {"agree": 8, "disagree": 1, "too_close_to_tell": 1}, "mean_difference": 2.1, "mean_absolute_difference_as_percent_of_the_mean_size": 118.5, "mean_absolute_difference_in_changes_between_members_as_percent_of_their_mean_size": 51.7}}}]}